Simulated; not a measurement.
{"formula": "Au2O(SeO3)2", "space_group": "Pba2", "property": "point defect", "of": {"defect": "Gd on Au's site"}, "method": {"name": "DD-RSH-CAM supercell at one k-point, with the atoms held where r²SCAN+rVV10 left them after a search in PBEsol, and corrected for its size, with the 4f electrons of Gd held in the core, as many as Gd³⁺ has", "program": "VASP 6.6.1, with our DFT code for the band gap and the permittivities, and pydefect 0.10.1 for the correction", "known_error": "This sort of defect wasn't checked systematically, but donors' levels deeper than 0.1 eV were 0.4 eV from measured ones on average, and anion vacancies' 0.2 eV; any level at which the 4f shell of Gd gains or loses an electron is missing, and so is any charge that needs one."}, "notes": ["Charges from +2 to −2 were calculated, in a supercell of 88 atoms whose images lie 10.5 Å apart. There, at one mean-value k-point, away from Γ, VASP relaxed 14 defect structures with PBEsol, and then, with r²SCAN+rVV10, the best at each charge that the defect held. A relaxation stops, often at its first step in the second functional, once it is predicted to gain under 4 meV more in the first or 8 meV in the second, and that gain is counted. One that runs out of steps may have up to 50 meV left. The size correction (after Kumagai and Oba) uses a static permittivity of 4.3 to 9.6 by axis.", "An electron that might trap itself beside it wasn't sought. This Gd has no valence electron left to give once the defect's charge is 0, so at +2 the further holes are on the host's atoms. Only the nearest neighbours are listed, so longer bonds may be left out.", "The remaining notes are on the crystal's structure and ground state.", "In our tests on compounds of Rh, Ir, Pd, Pt or Au with oxygen or a halogen, the gap in r²SCAN+rVV10 was typically 30 to 50% narrower than HSE06's, which may itself be too wide."], "caution": "Some of these results are doubtful; see the notes after them.", "structure": {"cell": {"a": 6.911, "b": 11.419, "c": 3.977}, "sites": [["Au", "4c", 0.1927, 0.0645, 0], ["Se", "4c", 0.1059, 0.3271, 0.2644], ["O", "2a", 0, 0, 0.6879], ["O", "4c", 0.0324, 0.2107, 0.0148], ["O", "4c", 0.1223, 0.6247, 0.3614], ["O", "4c", 0.1587, 0.4173, 0.9298]], "relaxed_in": "r²SCAN+rVV10", "starting_structure": "a calculated one from the Materials Project"}, "values": {"host_band_gap_eV": 4.16, "stable_charges": null, "transition_levels": [{"charges": "+2/+1", "above_valence_band_eV": null, "below_conduction_band_eV": null}, {"charges": "+1/0", "above_valence_band_eV": null, "below_conduction_band_eV": null}]}, "ground_state": {"method": "r²SCAN+rVV10", "program": "our DFT code", "energy_above_hull_meV_per_atom": 5, "magnetic_order": "none"}, "notes_on_the_results": {"notes": ["VASP then ran DD-RSH-CAM on four of the defect's structures and on the perfect cell, with the atoms held. Those are the states that were stable in r²SCAN or might become so, and the hybrid hasn't tested any other charge. The valence-band top is the perfect cell's highest level, moved by r²SCAN's step from its k-point to the true top, and the gap of 4.2 eV is DD-RSH-CAM's by our DFT code. These values leave out spin–orbit coupling, which widens the ground state's gap by 0.03 eV. DD-RSH-CAM's share of exact exchange falls from 100% at short range to 20% at long range, which is the inverse of the crystal's electronic permittivity, and is half way between at 0.4 Å. Where a band edge is made of d levels whose shell isn't full, DD-RSH-CAM's gap can be far too wide: by 1 to 3 eV in the monoxides from MnO to NiO (Liu et al., 2020, J. Phys.: Condens. Matter 32, 015502). In our tests it is 0.7 eV too wide in TiO₂, whose shell is empty, and in LiCoO₂, whose cobalt has no moment, it is 6.5 eV where HSE06 gives 4.2.", "The study in r²SCAN has these doubts. At a charge of +1, but for the move of the valence-band top to HSE06's, holes are bound hardly more deeply than in the perfect crystal, if at all, and may lie on the host. So that charge isn't counted. Whether a charge more positive than 0 is stable isn't known, since that turns on an energy that this method can't give. The hybrid ran only on its structures, so a level beside a charge of +1 isn't settled here either.", "As the Fermi level rises through the gap, the defect's charge seems to go from +2 to +1, then 0. (+2/+1) isn't settled, and came out 0.09 eV above the valence-band top and 4.07 eV below the conduction-band bottom. (+1/0) isn't settled, and came out 2.04 eV above the valence-band top and 2.12 eV below the conduction-band bottom. No negative state was found to be stable in the gap.", "Counting from the valence-band top, the study from r²SCAN+rVV10's energies, in HSE06's gap of 3.0 eV, has (+1/0) at 0.79 eV. That puts (+1/0) 2.21 eV below HSE06's conduction-band bottom. Not all of that study's levels are settled.", "At a charge of 0, it has 5 O at 2.15 to 2.35 Å, where Au had 4 O at 1.96 to 2.04 Å, and lies 0.6 Å off the site. At a charge of +1, with one unpaired electron and 90% of the atoms' spin on one O, it has 6 O at 2.15 to 2.51 Å, where Au had 4 O at 1.96 to 2.04 Å, and lies 0.7 Å off the site. At a charge of +2, it has 6 O at 2.20 to 2.47 Å, where Au had 4 O at 1.96 to 2.04 Å, and lies 0.9 Å off the site, and 2 O atoms have moved 0.6 to 0.7 Å off their sites, and two O have formed a bond of 1.50 Å.", "At a charge of +1, DD-RSH-CAM leaves a force of 1.7 eV/Å, net of any in the perfect cell, on an atom, so that state might gain up to some tenths of an eV by relaxing.", "The 4f electrons of Gd are held in the core, so any band edge, level or trapping that they would bring is left out. That near the valence-band top, and at so high a charge, (+2/+1) may not lie in the gap at all, given the error of the correction for the cell's size."]}, "run_times": {"this_property": ["Our DFT code, r²SCAN DFPT permittivity and Born charges with their ground state (22 atoms, 48 k-points, further k-points of its own for the field's response): 75 s on 16 vCPUs (AMD EPYC).", "Our DFT code, RPA@r²SCAN dielectric matrix at one q-point with its ground state (22 atoms, 2 k-points, 1,309 empty bands, 150 eV screening cutoff): 31 s on 16 vCPUs (AMD EPYC).", "Our DFT code, DD-RSH-CAM single point (22 atoms, 30 k-points): 1.9 min on 16 vCPUs (AMD EPYC).", "Our DFT code, DD-RSH-CAM's screened stand-in single point with band energies (22 atoms, 30 k-points, bands at 2 k-points): 2.2 min on 16 vCPUs (AMD EPYC).", "Our DFT code, r²SCAN single point, 2 runs (22 atoms): 20 s (30 k-points) and 49 s (120 k-points) on 4 vCPUs (AMD EPYC).", "Our DFT code, r²SCAN single point with band energies (22 atoms, 30 k-points, bands at 72 k-points): 19 s on 16 vCPUs (AMD EPYC).", "Our DFT code, r²SCAN single point with band energies, 3 runs (22 atoms): from 22 s (30 k-points, bands at 8 k-points) to 32 s (30 k-points, bands at 26 k-points) on 4 vCPUs (AMD EPYC), summing to 81 s.", "Our DFT code, HSE06 single point with band energies (22 atoms, 30 k-points, bands at 2 k-points): 1.9 min on 16 vCPUs (AMD EPYC).", "Our DFT code, r²SCAN DFPT Γ-point phonons, permittivity and Born charges with their ground state (22 atoms, 48 k-points, further k-points of its own for the field's response): 12 min on 4 vCPUs (Intel Xeon Platinum 8124M).", "pydefect, finite-size charge corrections, 24 runs: 2 to 6 s each on 4 vCPUs, summing to 70 s.", "Its runs, timed or not, include those on the perfect crystal, and the semilocal search for the defect's structures."]}}